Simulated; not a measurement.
{"formula": "NiRhF4", "space_group": "P-1", "property": "infrared spectrum", "method": {"name": "r²SCAN+U (U = 2.4 eV on Ni), from the harmonic vibrations at Γ and the Born charges, with those charges from Berry phases, and with the electronic permittivity in HSE06", "program": "dft", "known_error": "In our tests of r²SCAN on 200 measured infrared and Raman lines of 41 crystals, half of the frequencies were within 1.6% and nine in ten within 7%, soft ones worst, but no intensity was compared with a measurement; none of those tests was on a magnet."}, "notes": ["In our tests HSE06's electronic permittivity was 5% below the measured one in MnO, and 7 to 25% below PBEsol+U's in four oxides.", "By symmetry, the optical modes are 18Ag, seen in Raman spectra alone; and 15Au, seen in infrared spectra alone.", "Only a few kinds of bond are examined in naming a mode's motion, so it may also stretch others.", "The lines are at their harmonic, transverse frequencies. Stability away from Γ wasn't calculated. Intensities are areas, averaged over directions and for a mole of the formula as it's written. A relative one has the largest as 100, and is null where symmetry forbids the line. Only the main shares of the kinetic energy are given.", "The remaining notes are on the crystal's structure and ground state.", "In our tests on five chlorides and bromides, the gap in r²SCAN with a U was up to 1.5 eV too narrow. We have tested no fluoride, whose gap may be several eV too narrow.", "r²SCAN+U can choose the wrong magnetic order, or give one to a crystal that really has none."], "caution": "The crystal's structure or ground state is in some doubt; see the notes after the results.", "values": {"infrared_active_lines": 15, "strongest_line_cm-1": 399, "its_intensity_km_per_mol": 408, "total_intensity_km_per_mol": 1605, "highest_polar_longitudinal_frequency_cm-1": 657, "lines": [{"frequency_cm-1": 87, "symmetry": "Ag", "relative_intensity": null, "raman_active": true, "kinetic_energy": "F 96%"}, {"frequency_cm-1": 131, "symmetry": "Au", "relative_intensity": 1, "raman_active": false, "kinetic_energy": "F 69%, Rh 22%"}, {"frequency_cm-1": 137, "symmetry": "Ag", "relative_intensity": null, "raman_active": true, "kinetic_energy": "Ni 68%, F 27%"}, {"frequency_cm-1": 151, "symmetry": "Ag", "relative_intensity": null, "raman_active": true, "kinetic_energy": "Rh 55%, F 25%, Ni 20%"}, {"frequency_cm-1": 156, "symmetry": "Au", "relative_intensity": 8, "raman_active": false, "kinetic_energy": "F 85%"}, {"frequency_cm-1": 172, "symmetry": "Au", "relative_intensity": 4, "raman_active": false, "kinetic_energy": "F 41%, Ni 38%, Rh 21%"}, {"frequency_cm-1": 197, "symmetry": "Au", "relative_intensity": 4, "raman_active": false, "kinetic_energy": "Ni 45%, Rh 40%"}, {"frequency_cm-1": 200, "symmetry": "Ag", "relative_intensity": null, "raman_active": true, "kinetic_energy": "F 51%, Rh 40%"}, {"frequency_cm-1": 205, "symmetry": "Ag", "relative_intensity": null, "raman_active": true, "kinetic_energy": "Ni 43%, F 35%, Rh 22%"}, {"frequency_cm-1": 228, "symmetry": "Ag", "relative_intensity": null, "raman_active": true, "kinetic_energy": "F 43%, Rh 31%, Ni 26%"}, {"frequency_cm-1": 236, "symmetry": "Au", "relative_intensity": 4, "raman_active": false, "kinetic_energy": "F 79%, Ni 19%"}, {"frequency_cm-1": 238, "symmetry": "Ag", "relative_intensity": null, "raman_active": true, "kinetic_energy": "Rh 45%, F 45%"}, {"frequency_cm-1": 253, "symmetry": "Au", "relative_intensity": 16, "raman_active": false, "kinetic_energy": "F 73%, Ni 21%"}, {"frequency_cm-1": 275, "symmetry": "Au", "relative_intensity": 3, "raman_active": false, "kinetic_energy": "F 86%"}, {"frequency_cm-1": 276, "symmetry": "Ag", "relative_intensity": null, "raman_active": true, "kinetic_energy": "F 63%, Ni 31%"}, {"frequency_cm-1": 295, "symmetry": "Ag", "relative_intensity": null, "raman_active": true, "kinetic_energy": "F 47%, Rh 29%, Ni 24%"}, {"frequency_cm-1": 309, "symmetry": "Au", "relative_intensity": 0, "raman_active": false, "kinetic_energy": "F 72%, Ni 20%"}, {"frequency_cm-1": 310, "symmetry": "Ag", "relative_intensity": null, "raman_active": true, "kinetic_energy": "F 68%, Ni 23%"}, {"frequency_cm-1": 340, "symmetry": "Ag", "relative_intensity": null, "raman_active": true, "kinetic_energy": "F 92%", "motion": "stretches Ni–F"}, {"frequency_cm-1": 362, "symmetry": "Ag", "relative_intensity": null, "raman_active": true, "kinetic_energy": "F 84%", "motion": "stretches Rh–F"}, {"frequency_cm-1": 362, "symmetry": "Au", "relative_intensity": 2, "raman_active": false, "kinetic_energy": "F 76%, Ni 16%", "motion": "stretches Ni–F"}, {"frequency_cm-1": 375, "symmetry": "Ag", "relative_intensity": null, "raman_active": true, "kinetic_energy": "F 84%", "motion": "stretches Ni–F"}, {"frequency_cm-1": 383, "symmetry": "Au", "relative_intensity": 78, "raman_active": false, "kinetic_energy": "F 83%", "motion": "stretches Rh–F"}, {"frequency_cm-1": 394, "symmetry": "Au", "relative_intensity": 48, "raman_active": false, "kinetic_energy": "F 84%", "motion": "stretches Ni–F"}, {"frequency_cm-1": 399, "symmetry": "Au", "relative_intensity": 100, "raman_active": false, "kinetic_energy": "F 77%, Ni 16%", "motion": "stretches Ni–F and Rh–F"}, {"frequency_cm-1": 400, "symmetry": "Ag", "relative_intensity": null, "raman_active": true, "kinetic_energy": "F 88%", "motion": "stretches Rh–F and Ni–F"}, {"frequency_cm-1": 425, "symmetry": "Ag", "relative_intensity": null, "raman_active": true, "kinetic_energy": "F 82%"}, {"frequency_cm-1": 434, "symmetry": "Au", "relative_intensity": 5, "raman_active": false, "kinetic_energy": "F 88%", "motion": "stretches Ni–F"}, {"frequency_cm-1": 445, "symmetry": "Au", "relative_intensity": 55, "raman_active": false, "kinetic_energy": "F 86%", "motion": "stretches Rh–F and Ni–F"}, {"frequency_cm-1": 475, "symmetry": "Ag", "relative_intensity": null, "raman_active": true, "kinetic_energy": "F 89%", "motion": "stretches Ni–F and Rh–F"}, {"frequency_cm-1": 502, "symmetry": "Ag", "relative_intensity": null, "raman_active": true, "kinetic_energy": "F 92%", "motion": "stretches Rh–F and Ni–F"}, {"frequency_cm-1": 593, "symmetry": "Au", "relative_intensity": 65, "raman_active": false, "kinetic_energy": "F 91%", "motion": "stretches Rh–F and Ni–F"}, {"frequency_cm-1": 601, "symmetry": "Ag", "relative_intensity": null, "raman_active": true, "kinetic_energy": "F 89%", "motion": "stretches Rh–F and Ni–F"}]}, "structure": {"cell": {"a": 4.379, "b": 5.163, "c": 6.696, "alpha": 75.42, "beta": 72.5, "gamma": 89.64}, "sites": [["Ni", "2i", 0.051, 0.3004, 0.3698], ["Rh", "2i", 0.3593, 0.1191, 0.865], ["F", "2i", 0.03, 0.8035, 0.8945], ["F", "2i", 0.1827, 0.376, 0.6098], ["F", "2i", 0.2941, 0.9647, 0.3862], ["F", "2i", 0.401, 0.5475, 0.1709]], "relaxed_in": "r²SCAN+U (U = 2.4 eV on Ni)", "starting_structure": "a calculated one from the Alexandria database"}, "ground_state": {"method": "r²SCAN+U", "program": "dft", "energy_above_hull_meV_per_atom": 149, "magnetic_order": "antiferromagnetic", "kind_of_order_is_decided_in_this_method": false}, "notes_on_the_results": {"notes": ["The Born charges, as means over directions and each element's atoms, are 2.35 for Ni, 2.30 for Rh and −1.16 for F. A line's dipole needn't follow from the mean Born charges, since their principal values run from −2.65 to −0.29 for F.", "The remaining notes are on the crystal's structure and ground state.", "The crystal's relaxation began in space group C2/c with 12 atoms in the primitive cell, and didn't keep that symmetry.", "Against the structure on which the magnetic orders were first compared, the lowest one's relaxation strains the crystal by up to 8.1% and shifts atoms by up to 0.37 Å."]}, "run_times": {"this_property": ["r²SCAN+U finite-difference Γ-point phonons with their ground state (24 atoms, 100 k-points, spin-polarised): 59 min on 16 vCPUs (Intel Xeon).", "r²SCAN+U single point with Berry-phase polarisation, 37 runs (24 atoms, 6×6×6 k-mesh, spin-polarised): 2.3 to 23 min each on 16 vCPUs (Intel Xeon), summing to 2.9 h.", "HSE06 single point (24 atoms, 36 k-points, spin-polarised): 4.2 min on 16 vCPUs (Intel Xeon).", "HSE06 DFPT permittivity and Born charges with their ground state (24 atoms, 36 k-points, further k-points of its own for the field's response, spin-polarised): 9.9 min on 32 vCPUs (Intel Xeon).", "Together these used 68 vCPU-hours."]}}